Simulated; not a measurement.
{"formula": "LiTaOsSi", "space_group": "F-43m", "property": "relaxed structure and formation energy", "method": {"name": "r²SCAN", "program": "dft", "known_error": "On alloys and other crystals with few anions or none in our tests, it missed measured formation enthalpies by 0.05 eV per atom and volumes by 1.5% on average. Its competing phases and elements may have used any of our builds. Put on one zero, their energies agreed within 0.13 meV per atom in nine of ten, but about one magnetic run in fifty ended in another state."}, "notes": ["A learned potential took the relaxation's first steps, and DFT finished it. No distortion of lower symmetry was looked for, except any that an order of spins or orbitals brings, so the crystal may be unstable against one.", "The values with spin–orbit coupling rest on a further run, with no atom moved. All the others leave it out.", "The hull is built from a list of measured and predicted phases of these elements, in the same method. Most of those were relaxed by a learned potential and then loosely by DFT, which in a few left the potential's cell as it was.", "In our tests the cohesive energies of 22 transition metals missed by 0.4 eV per atom on average, and a compound carries its elements' errors in proportion.", "The formation energy is relative to bcc Li, bcc Ta, hcp Os and diamond Si.", "Our list of phases has no other structure of this formula, so none was compared.", "In an intermetallic compound, boride, carbide or silicide of a transition metal, the gap in r²SCAN can be too wide as well as too narrow."], "caution": "Some of these results are doubtful; see the notes after them.", "structure": {"cell": {"a": 6.042}, "sites": [["Li", "4a", 0, 0, 0], ["Ta", "4c", 0.25, 0.25, 0.25], ["Os", "4b", 0.5, 0.5, 0.5], ["Si", "4d", 0.75, 0.75, 0.75]], "relaxed_in": "r²SCAN", "before_relaxation": {"source": "a calculated one from the Open Quantum Materials Database", "space_group": "F-43m", "cell": {"a": 6.066}, "sites": [["Li", "4a", 0, 0, 0], ["Ta", "4c", 0.25, 0.25, 0.25], ["Os", "4b", 0.5, 0.5, 0.5], ["Si", "4d", 0.75, 0.75, 0.75]]}}, "values": {"formation_energy_eV_per_atom": -0.518, "energy_above_hull_meV_per_atom": 0, "cohesive_energy_eV_per_atom": 6.1, "band_gap_eV": 0.65, "gap_is_direct": false, "least_direct_gap_eV": 1.92, "density_g_per_cm3": 12.23, "volume_Å3_per_atom": 13.78, "magnetic_order": "none", "formation_energy_with_spin_orbit_eV_per_atom": -0.516, "band_gap_with_spin_orbit_eV": 0.58, "least_direct_gap_with_spin_orbit_eV": 1.73, "dimensions_of_bonding": 3, "is_polar": false, "nearest_neighbours_Å": {"Li–Si": 2.62, "Li–Ta": 2.62, "Ta–Os": 2.62}, "neighbours": {"Li": "4 Ta at 2.62 Å, 4 Si at 2.62 Å and 6 Os at 3.02 Å", "Ta": "4 Os at 2.62 Å, 4 Li at 2.62 Å and 6 Si at 3.02 Å", "Os": "4 Ta at 2.62 Å, 4 Si at 2.62 Å and 6 Li at 3.02 Å", "Si": "4 Li at 2.62 Å, 4 Os at 2.62 Å and 6 Ta at 3.02 Å"}, "lowest_mixture_of_other_formulas": [{"formula": "TaOsSi", "space_group": "Pnma", "share_of_atoms": 0.554, "formation_energy_eV_per_atom": -0.608, "structure_is_by_analogy": true}, {"formula": "Li21Si5", "space_group": "F-43m", "share_of_atoms": 0.289, "formation_energy_eV_per_atom": -0.239, "structure_is_from": "the Materials Project"}, {"formula": "LiTa3Os4", "space_group": "I4/mmm", "share_of_atoms": 0.131, "formation_energy_eV_per_atom": -0.399, "structure_is_by_analogy": true}, {"formula": "Ta5Si3", "space_group": "I4/mcm", "share_of_atoms": 0.026, "formation_energy_eV_per_atom": -0.669, "structure_is_from": "the Materials Project"}], "energy_above_that_mixture_meV_per_atom": -43}, "notes_on_the_results": {"notes": ["With a gap as narrow as this crystal's, r²SCAN can put the wrong valley lowest, as it does in Ge.", "The relaxed crystal is itself among the listed phases, one from OQMD.", "No moments survive from a start with parallel spins.", "The band gap is indirect, from L to X. The least direct gap lies at a point near k = (0.78, 0.48, 0). Here k is in the reciprocal axes of the conventional cell."]}, "run_times": {"relaxation_and_ground_state": ["The learned potential PET-MAD, first guess at the structure, which DFT may not use (4 atoms): 13 s on 4 vCPUs (AMD EPYC).", "r²SCAN single point, 3 runs (4 atoms): from 4 s (9×9×9 k-mesh) to 7 s (6×6×6 k-mesh, spin-polarised) on 4 vCPUs (Intel Xeon), summing to 16 s.", "r²SCAN relaxation (4 atoms, 7×7×7 k-mesh, 4 steps): 6 s on 4 vCPUs (Intel Xeon).", "r²SCAN single point with band energies, 3 runs (4 atoms, 432 k-points): from 4 s (bands at 59 k-points) to 6 s (bands at 19 k-points) on 4 vCPUs (Intel Xeon), summing to 15 s.", "r²SCAN+SOC single point with band energies (4 atoms, 6×6×6 k-mesh, bands at 10 k-points): 6 s on 4 vCPUs (Intel Xeon).", "Together these used 3.7 vCPU-minutes."]}}